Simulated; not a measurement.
{"formula": "ScPd3Ga", "space_group": "Cmcm", "property": "orbital make-up of the electronic states", "method": {"name": "r²SCAN, with Löwdin's projections of the states", "program": "our DFT code", "known_error": "In our tests on 61 crystals, our DFT code and VASP agreed within 0.05 eV on a centre and 1 point on a share nine times in ten, but another choice of orbitals often changes a share by 10 to 60% of itself, and typically moves a centre by 0.1 eV, or by 0.3 for an early metal's d and 0.7 for a metal's p."}, "notes": ["Our DFT code projects the states on free atoms' orbitals, made orthogonal by Löwdin's method, and our own script averages over energy, so counts and shares are approximate.", "A shell's centre is the mean energy of the middle 80% of its filled states, over all its element's atoms, and its marks are the means around their 10% and 90% points. Its count includes its share of the bonds, so a formally empty shell has one too.", "Energies are from the Fermi level, and states are counted down to −12 eV, or −17 for Sc 3d, Ga 4s and Ga 4p. A shell may have gaps between its marks, so its centre is a mean and needn't be a level. Weight in a distant band can pull a mark far out, and the centre too.", "Densities of states are of both spins, and are converged to about 5%, except beside narrow peaks and in dips. Those at the Fermi level are averaged over about 0.1 eV, so beside a steep edge they take in its tail.", "The rest of the states lies in shells that aren't named, such as most elements' outer s, or in no orbital, as between the atoms. Most metals' empty p shells aren't projected on, so their neighbours' counts and shares take in part of that weight.", "The d shell of Sc is wide enough to take in part of the neighbours' states, so its weight in the filled states and at the Fermi level can be too high."], "structure": {"cell": {"a": 4.555, "b": 15.199, "c": 4.531}, "sites": [["Sc", "4c", 0, 0.1486, 0.25], ["Pd", "4c", 0, 0.5556, 0.25], ["Pd", "4c", 0, 0.7482, 0.25], ["Pd", "4c", 0, 0.9422, 0.25], ["Ga", "4c", 0, 0.359, 0.25]], "relaxed_in": "r²SCAN", "starting_structure": "a calculated one from the Alexandria database"}, "values": {"filled_shells": {"Sc 3d": {"electrons_per_atom": 1.7, "centre_eV": -2.9, "lower_mark_eV": -5.4, "upper_mark_eV": -0.3}, "Pd 4d": {"electrons_per_atom": 9.3, "centre_eV": -3.21, "lower_mark_eV": -4.7, "upper_mark_eV": -1.6}, "Ga 4s": {"electrons_per_atom": 1.2, "centre_eV": -6.98, "lower_mark_eV": -8.3, "upper_mark_eV": -1.7}, "Ga 4p": {"electrons_per_atom": 2.4, "centre_eV": -3.24, "lower_mark_eV": -5.3, "upper_mark_eV": -0.4}}, "states_at_the_fermi_level_per_eV_per_atom": 0.43, "mean_states_per_eV_per_atom_in_ranges_from_the_fermi_level": {"−1.5 to 0 eV": 0.5, "−0.3 to 0 eV": 0.46, "0 to 0.3 eV": 0.41, "0 to 1.5 eV": 0.39}, "shares_at_the_fermi_level_percent": {"Pd 4d": 28, "Sc 3d": 27, "Ga 4p": 24, "Ga 4s": 3, "the rest": 18}, "states_at_the_fermi_level_per_eV_per_atom_of_its_element": {"Sc 3d": 0.59, "Pd 4d": 0.2, "Ga 4s": 0.06, "Ga 4p": 0.52}}, "ground_state": {"method": "r²SCAN", "program": "our DFT code", "energy_above_hull_meV_per_atom": 53, "magnetic_order": "none"}, "notes_on_the_results": {"notes": ["Within 1.5 eV of the Fermi level the density of states, per eV and atom and averaged over about 0.1 eV, is highest (0.86) at the lower end of that range. Within 1.5 eV of the Fermi level it is lowest (0.31) at the upper end of that range."]}, "run_times": {"this_property": ["Our DFT code, r²SCAN single point with density of states (10 atoms, 8×8×8 k-mesh, 15×15×15 k-mesh for the density of states): 37 s on 16 vCPUs (AMD EPYC)."]}}